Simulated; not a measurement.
{"formula": "KNa2P3O6N3H3·2H2O", "space_group": "P-1", "property": "effective masses", "method": {"name": "r²SCAN without spin–orbit coupling or phonons, as the bare bands' conductivity masses, averaged over each edge's carriers at 300 K", "program": "The DFT code and BoltzTraP2 26.3.1", "known_error": "We have no test on bands as narrow as its holes', whose masses depend strongly on the functional, and whose real carriers often hop as small polarons, while in our tests the electrons' masses of 12 semiconductors were 8% off HSE06's."}, "notes": ["A carrier's mass is the harmonic mean over directions.", "The distance to the next band is the least at one k-point, among the states within 0.1 eV of the edge.", "A density-of-states mass gives the effective density of states at 300 K, and can lie under the conductivity mass where a band isn't parabolic.", "Values are capped at 50 mₑ. A heavier mass is only rough, and the interpolation's noise can make it far too light.", "Coordinates of k are in the reciprocal axes of the conventional cell.", "The remaining notes are on the crystal's structure and ground state.", "The gap in r²SCAN is typically 20 to 30% too narrow, by our tests."], "structure": {"cell": {"a": 7.904, "b": 7.984, "c": 8.479, "alpha": 76.31, "beta": 83.3, "gamma": 77.03}, "sites": [["K", "2i", 0.1199, 0.214, 0.4502], ["Na", "2i", 0.3508, 0.3477, 0.0055], ["Na", "2i", 0.4277, 0.4863, 0.3342], ["P", "2i", 0.0518, 0.6643, 0.151], ["P", "2i", 0.2493, 0.7904, 0.8449], ["P", "2i", 0.2883, 0.9111, 0.1398], ["O", "2i", 0.1399, 0.3226, 0.8024], ["O", "2i", 0.1781, 0.4961, 0.2089], ["O", "2i", 0.1968, 0.8813, 0.6748], ["O", "2i", 0.2605, 0.0892, 0.1794], ["O", "2i", 0.269, 0.5568, 0.5647], ["O", "2i", 0.4004, 0.6371, 0.8659], ["O", "2i", 0.4446, 0.7722, 0.1964], ["O", "2i", 0.4531, 0.1959, 0.5109], ["N", "2i", 0.0737, 0.7194, 0.9468], ["N", "2i", 0.1091, 0.8272, 0.2182], ["N", "2i", 0.2875, 0.9416, 0.9364], ["H", "2i", 0.0048, 0.927, 0.2264], ["H", "2i", 0.0416, 0.2149, 0.1026], ["H", "2i", 0.2218, 0.4769, 0.658], ["H", "2i", 0.2457, 0.6717, 0.5924], ["H", "2i", 0.2573, 0.0702, 0.8759], ["H", "2i", 0.4439, 0.8707, 0.5368], ["H", "2i", 0.4838, 0.1976, 0.6192]], "relaxed_in": "r²SCAN", "starting_structure": "a calculated one from the Materials Project"}, "values": {"electron_mass_mₑ": 0.53, "electron_masses_by_direction_mₑ": {"along c": 0.5, "at 10° from the normal to the bc plane": 0.53, "at 16° from b": 0.55}, "electron_density_of_states_mass_mₑ": 0.52, "effective_density_of_conduction_states_at_300_K_per_cm3": 9.5e+18, "conduction_bottom_at": "Γ", "distance_to_the_next_conduction_band_eV": 1.37, "hole_mass_mₑ": "over 50", "hole_masses_by_direction_mₑ": {"at 5° from [110]": 33, "at 5° from [1−10]": "over 50", "at 5° from the normal to the ab plane": "over 50"}, "hole_density_of_states_mass_mₑ": 21, "effective_density_of_valence_states_at_300_K_per_cm3": 2.4e+21, "valence_top_at": "zone-boundary point k = (0.5, 0.5, 0)", "distance_to_the_next_valence_band_eV": 0.0}, "ground_state": {"method": "r²SCAN", "program": "dft", "energy_above_hull_meV_per_atom": 62, "magnetic_order": "none"}, "notes_on_the_results": {"notes": ["Holes, whose edge lies at the zone-boundary point k = (0.5, 0.5, 0): 32.7 mₑ at 5° from [110], 52 at 5° from [1−10] and 110 at 5° from the normal to the ab plane, with a harmonic mean of 51. Their density-of-states mass, with all bands and valleys, is 20.8 mₑ. At the edge's own wavevector, the next band lies 0.05 eV lower. Among the states within 0.1 eV of the edge, that vertical distance falls to zero."]}, "run_times": {"this_property": ["r²SCAN single point with band energies, 5 runs (48 atoms, 3×3×3 k-mesh): from 25 s (bands at 62 k-points) to 59 s (bands at 320 k-points) on 16 vCPUs (AMD EPYC), summing to 3.7 min.", "BoltzTraP2, band interpolation and Boltzmann transport (48 atoms, 5 bands, 443 irreducible k-points): 6 s on 4 vCPUs (Intel Xeon).", "Together these used 60 vCPU-minutes."]}}